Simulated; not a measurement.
{"formula": "Ba2Cu2PuSe5", "space_group": "C2/m", "property": "Bader charges", "method": {"name": "r²SCAN+rVV10, with Bader's analysis of the density", "program": "our DFT code", "known_error": "In our tests on over 100 crystals, our DFT code's and VASP's mean charges of an element differed by 0.01 e in the median, and by about 0.3 e at most, in perchlorates, where our DFT code's match a calculation with all the electrons."}, "notes": ["Sites are numbered by element in the order of the structure's list, and are given only where an element's atoms differ by 0.05 e or more.", "A Bader charge is not an oxidation state: in a salt it's usually smaller, and in an alloy it also counts how the atoms share the space.", "Our own script averages the atoms' charges, and gives any maximum of the density on a bond between two like atoms of a non-metal or metalloid to those atoms.", "The values leave out spin–orbit coupling.", "The remaining notes are on the crystal's structure and ground state.", "A partly filled 5f shell has several states in r²SCAN, and a calculation can end in one that is up to 0.1 eV per atom above the lowest, with another gap and another ranking of the magnetic orders.", "r²SCAN puts the filled 5f levels of plutonium too high and the empty ones too low, so the real gap may be much wider than r²SCAN's.", "r²SCAN+rVV10 can choose the wrong magnetic order, or give one to a crystal that really has none."], "caution": "The crystal's structure or ground state is in some doubt; see the notes after the results.", "structure": {"cell": {"a": 14.089, "b": 4.197, "c": 9.632, "beta": 115.74}, "sites": [["Ba", "4i", 0.1764, 0, 0.7002], ["Cu", "4i", 0.4491, 0, 0.7109], ["Pu", "2a", 0, 0, 0], ["Se", "2d", 0, 0.5, 0.5], ["Se", "4i", 0.1474, 0, 0.3122], ["Se", "4i", 0.3827, 0, 0.0635]], "relaxed_in": "r²SCAN+rVV10", "starting_structure": "a calculated one, made by putting other elements into a structure from the Materials Project or the Crystallography Open Database and relaxing it with the learned potential PET-OMat"}, "values": {"mean_charges_e": {"Ba": 1.44, "Cu": 0.36, "Pu": 1.75, "Se": -1.07}, "charges_of_unlike_sites_e": {"Se1": -1.14, "Se2": -1.02, "Se3": -1.09}, "mean_basin_volumes_Å3": {"Ba": 26.4, "Cu": 14.3, "Pu": 19.9, "Se": 31.0}}, "ground_state": {"method": "r²SCAN+rVV10", "program": "our DFT code", "energy_above_hull_meV_per_atom": 0, "magnetic_order": "antiferromagnetic"}, "notes_on_the_results": {"notes": ["The remaining notes are on the crystal's structure and ground state.", "The ground state's moments on plutonium are the spins alone, without the orbital moments that spin–orbit coupling brings. The real moments on plutonium, and their order, may be quite different, or they may vanish."]}, "run_times": {"this_property": ["Our DFT code, r²SCAN+rVV10 single point with Bader charges (20 atoms, 96 k-points, spin-polarised): 2.0 min on 16 vCPUs (AMD EPYC)."]}}